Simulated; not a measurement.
{"material": "amorphous Hf₅₅Ta₃₈Si₇ oxide", "family": "amorphous high-κ oxides", "design": {"base": "Hf", "second": "Ta", "second_percent": 38, "third": "Si", "third_percent": 7, "fourth": null, "fourth_percent": 0, "nitrogen": 0}, "nominal_atomic_percent": {"Hf": 17.24, "O": 68.65, "Si": 2.19, "Ta": 11.91}, "method": "One cell of this glass, which learned potentials quenched from the melt and DFT then relaxed. One cell's values scatter about the glass's. Springs kept the hot anions from pairing. So fast a quench leaves more disorder than a real glass has, and the composition may really crystallise or unmix. VASP then calculated the cells in r²SCAN+rVV10 at one k-point, without spin. A cell counts as relaxed if no force is over 0.15 eV/Å. A learned potential proposes how the ions follow a strain or a field, and directions in which it slides are pinned. That can leave one cell's modulus a fifth too high. The moduli are Voigt's averages, an upper bound. Neighbours are counted within 1.32 times the cation's usual distance to its three nearest anions, and their means are over the cations. The mean bond length averages each kind of bond's median. The formation energy is from the elements' crystals and molecules, whose runs had their own cutoff and k-meshes, with no correction. The electrons' responses are plain r²SCAN's. The spectrum is of independent electrons on a finer mesh, with the empty bands raised by HSE06's shift. Tauc's line is fitted where α is 30,000 to 200,000 per cm, and no gap is given where it ends well below the cells' lowest transitions. The index is at 633 nm, from ε∞ in a finite field, with that spectrum's dispersion.", "check_against_measurements": {"summary": "Against measurements on dense films and bulk glasses of oxides and oxynitrides, this method's mean error, and its root-mean-square error in a change, were: density 1% low and 5% (45 cases); Young's modulus 18% low and 21% (29 cases); index 1% high and 3% (34 cases); dielectric constant κ 3% low and 37% (76 cases); Tauc gap 13% low and 23% (31 cases, and 1 with no value). Over amorphous materials of all sorts, they were 1% high and 2% for 50 bond lengths, and 1% high and 13% for 53 coordination numbers. No formation energy or thermal conductivity was compared.", "properties": {"density": {"bar": "met", "least_change_taken_as_resolved": "12%"}, "Young's modulus": {"bar": "missed, with an error in a change of 21% (23% among films), against a bar of 11% and 64% for predicting no change", "least_change_taken_as_resolved": "26%"}, "refractive index": {"bar": "missed, with an error in a change of 4.1% among films, against a bar of 3.5% and 19% for predicting no change", "least_change_taken_as_resolved": "7%"}, "dielectric constant κ": {"bar": "missed, with an error in a change of 37% (45% among films), against a bar of 15% and 90% for predicting no change", "least_change_taken_as_resolved": "57%"}, "Tauc gap": {"bar": "missed, with an error in a change of 23%, against a bar of 9% and 39% for predicting no change", "least_change_taken_as_resolved": "26%"}, "mean bond length": {"bar": "missed, with an error in a change of 2.7% among films, against a bar of 2% and 22% for predicting no change", "least_change_taken_as_resolved": "4%"}, "mean coordination number": {"bar": "missed, with an error in a change of 13% (15% among films), against a bar of 10% and 69% for predicting no change", "least_change_taken_as_resolved": "17%"}}}, "atoms_in_the_cell": {"Hf": 17, "O": 68, "Si": 2, "Ta": 12}, "density_g_per_cm3": 8.217, "youngs_modulus_gpa": 113.95, "mean_coordination": 5.903, "mean_bond_length_angstrom": 2.026, "formation_energy_ev_per_atom": -3.368, "bulk_modulus_gpa": 91.819, "shear_modulus_gpa": 44.059, "failures": [], "structure_from_the_learned_potential": {"cubic_cell_side_angstrom": 10.9, "positions_angstrom": {"Hf": [[0.958, 4.724, 8.959], [2.667, 8.27, 2.117], [9.983, 4.518, 4.673], [5.73, 8.292, 1.702], [10.808, 8.254, 4.492], [1.228, 1.427, 9.43], [7.395, 7.342, 4.397], [6.747, 5.608, 9.857], [3.782, 0.658, 0.774], [1.5, 7.875, 7.428], [10.467, 2.686, 1.08], [0.498, 10.621, 2.188], [10.191, 10.268, 7.731], [4.938, 5.239, 3.208], [0.404, 7.785, 10.455], [2.031, 2.397, 3.497], [9.291, 2.615, 7.469]], "O": [[0.287, 3.211, 10.186], [8.456, 9.63, 8.613], [1.304, 0.485, 7.485], [6.191, 0.094, 7.646], [5.077, 3.827, 7.65], [1.727, 6.501, 2.536], [8.355, 2.898, 0.85], [2.651, 4.741, 10.202], [6.257, 5.716, 5.117], [9.43, 10.643, 1.481], [9.886, 8.085, 2.605], [3.839, 4.854, 1.638], [4.23, 9.548, 3.19], [6.45, 3.742, 2.739], [1.164, 9.141, 0.885], [2.701, 7.175, 0.194], [9.416, 8.11, 10.806], [1.462, 9.21, 3.4], [4.818, 1.775, 8.912], [7.049, 9.503, 0.373], [6.628, 6.305, 2.503], [7.252, 2.54, 7.17], [3.991, 2.731, 3.455], [7.216, 1.123, 10.059], [0.554, 9.165, 8.924], [10.184, 10.273, 3.986], [0.452, 5.756, 0.066], [8.6, 5.736, 3.722], [2.412, 2.955, 8.651], [3.139, 9.992, 6.086], [0.413, 6.704, 8.64], [3.611, 1.575, 6.521], [3.881, 2.544, 0.187], [1.215, 4.006, 4.548], [5.934, 7.127, 0.098], [10.819, 1.633, 2.974], [0.057, 6.21, 5.066], [2.06, 7.54, 5.424], [7.294, 8.797, 2.881], [5.787, 3.048, 5.319], [10.137, 1.167, 8.672], [4.17, 9.165, 0.657], [3.68, 5.274, 4.724], [2.106, 5.585, 7.218], [5.846, 8.429, 5.323], [8.163, 5.557, 0.456], [10.762, 3.914, 7.534], [7.778, 1.454, 3.758], [5.52, 8.918, 9.184], [0.391, 0.999, 0.433], [4.348, 7.17, 2.703], [1.346, 3.58, 1.814], [1.7, 1.031, 4.901], [2.381, 0.747, 2.169], [9.166, 0.476, 6.288], [8.923, 8.043, 5.251], [10.018, 2.589, 5.357], [5.524, 0.514, 4.949], [2.692, 0.303, 10.099], [6.209, 3.703, 10.324], [8.494, 3.424, 9.215], [7.047, 5.729, 7.933], [9.686, 3.959, 2.659], [8.515, 4.441, 6.088], [0.211, 9.08, 6.361], [5.472, 0.947, 2.055], [3.159, 8.053, 8.452], [4.711, 5.795, 9.41]], "Si": [[7.564, 2.691, 10.304], [2.376, 0.571, 6.285]], "Ta": [[4.656, 9.757, 4.954], [2.059, 5.239, 1.123], [4.235, 7.634, 9.902], [9.431, 1.021, 4.474], [5.814, 1.977, 3.564], [8.724, 8.992, 1.421], [6.657, 4.495, 6.508], [4.1, 3.534, 9.476], [5.421, 1.784, 7.122], [2.01, 5.629, 5.378], [7.991, 4.773, 2.116], [6.882, 10.243, 9.307]]}}, "structure_relaxed_by_dft": {"cubic_cell_side_angstrom": 10.867, "positions_angstrom": {"Hf": [[0.934, 4.714, 8.924], [2.662, 8.235, 2.135], [9.965, 4.521, 4.672], [5.721, 8.269, 1.707], [10.795, 8.222, 4.475], [1.216, 1.42, 9.403], [7.389, 7.332, 4.396], [6.731, 5.591, 9.818], [3.775, 0.653, 0.759], [1.498, 7.851, 7.399], [10.429, 2.677, 1.078], [0.508, 10.585, 2.182], [10.151, 10.228, 7.702], [4.938, 5.218, 3.201], [0.398, 7.764, 10.423], [2.023, 2.392, 3.482], [9.261, 2.585, 7.425]], "O": [[0.273, 3.202, 10.157], [8.42, 9.582, 8.566], [1.279, 0.499, 7.464], [6.15, 0.068, 7.591], [5.063, 3.821, 7.625], [1.722, 6.469, 2.578], [8.326, 2.89, 0.844], [2.616, 4.729, 10.172], [6.244, 5.687, 5.075], [9.392, 10.642, 1.492], [9.87, 8.063, 2.589], [3.839, 4.853, 1.62], [4.217, 9.508, 3.18], [6.449, 3.726, 2.721], [1.165, 9.106, 0.898], [2.676, 7.14, 0.213], [9.38, 8.108, 10.755], [1.475, 9.194, 3.408], [4.799, 1.775, 8.874], [7.018, 9.473, 0.378], [6.631, 6.297, 2.487], [7.224, 2.52, 7.127], [3.983, 2.736, 3.433], [7.186, 1.115, 10.015], [0.553, 9.144, 8.895], [10.157, 10.229, 3.981], [0.43, 5.746, 0.088], [8.597, 5.735, 3.721], [2.396, 2.953, 8.612], [3.109, 9.956, 6.086], [0.394, 6.687, 8.615], [3.575, 1.595, 6.477], [3.862, 2.543, 0.191], [1.213, 4.004, 4.532], [5.898, 7.08, 0.106], [10.787, 1.636, 2.966], [0.064, 6.204, 5.111], [2.087, 7.523, 5.396], [7.282, 8.781, 2.884], [5.76, 3.034, 5.291], [10.091, 1.154, 8.663], [4.151, 9.119, 0.651], [3.696, 5.23, 4.73], [2.112, 5.575, 7.22], [5.83, 8.387, 5.328], [8.154, 5.547, 0.435], [10.733, 3.891, 7.495], [7.754, 1.464, 3.742], [5.503, 8.872, 9.16], [0.396, 0.989, 0.436], [4.346, 7.138, 2.717], [1.359, 3.544, 1.806], [1.656, 1.012, 4.873], [2.377, 0.752, 2.162], [9.143, 0.494, 6.276], [8.91, 8.04, 5.252], [10.0, 2.587, 5.335], [5.49, 0.507, 4.914], [2.686, 0.285, 10.059], [6.183, 3.691, 10.302], [8.453, 3.42, 9.165], [7.019, 5.742, 7.893], [9.68, 3.959, 2.653], [8.495, 4.42, 6.079], [0.232, 9.064, 6.329], [5.461, 0.927, 2.035], [3.144, 8.029, 8.438], [4.684, 5.749, 9.388]], "Si": [[7.534, 2.684, 10.267], [2.349, 0.57, 6.259]], "Ta": [[4.631, 9.708, 4.957], [2.048, 5.22, 1.13], [4.208, 7.6, 9.893], [9.417, 1.022, 4.444], [5.804, 1.967, 3.542], [8.694, 8.983, 1.413], [6.635, 4.484, 6.489], [4.074, 3.537, 9.44], [5.392, 1.771, 7.077], [2.027, 5.611, 5.37], [7.982, 4.773, 2.107], [6.847, 10.204, 9.258]]}}, "run_times": ["melt and quench on the learned potential PET-MAD-S 1.6 (with VASP's single points, to correct its pressure), 6 runs (99 to 102 atoms): 3,891 to 9,817 s each on 4 vCPUs (AMD EPYC, Intel Xeon).", "r²SCAN+rVV10 relaxation in VASP, 6 runs (99 to 102 atoms): 421 to 1,571 s each on 16 vCPUs (AMD EPYC, Intel Xeon).", "r²SCAN response to a field in VASP, 4 runs (99 to 102 atoms): 1,094 to 1,932 s each on 16 vCPUs (AMD EPYC, Intel Xeon).", "r²SCAN+rVV10 force constants in VASP, 4 runs (99 to 102 atoms): 773 to 1,303 s each on 16 vCPUs (AMD EPYC, Intel Xeon).", "r²SCAN+rVV10 elastic constants in VASP, 6 runs (99 to 102 atoms): 807 to 1,632 s each on 16 vCPUs (AMD EPYC, Intel Xeon).", "HSE06 levels in VASP, 4 runs (99 to 102 atoms): 200 to 330 s each on 16 vCPUs (AMD EPYC, Intel Xeon).", "r²SCAN optical spectrum in VASP, 4 runs (99 to 102 atoms): 639 to 1,158 s each on 16 vCPUs (AMD EPYC, Intel Xeon)."]}